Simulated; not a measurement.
{"formula": "GeI2", "space_group": "P-3m1", "property": "an insulator's quasiparticle gap, as photoemission measures it", "method": {"name": "G₀W₀, starting from the crystal as relaxed in r²SCAN+rVV10", "program": "dft", "settings": {"start": "PBE"}, "as_run": ["G₀W₀ from PBE, by the DFT code, on the structure that r²SCAN+rVV10 relaxed in the DFT code, with the screening's full dependence on frequency and without spin–orbit coupling or phonons."], "by_quantity": ["band gap, least direct gap: G₀W₀ from PBE"], "in_general": "One step of many-body perturbation theory corrects a starting functional's band edges for screened exchange and correlation. Excitons, phonons and spin–orbit coupling, which usually lower absorption edges, are left out. Started from r²SCAN it averaged 0.1 eV above 24 simple solids' measured gaps, and started from HSE06 0.3, scattering by 0.2. From r²SCAN, shallow filled d levels left gaps too narrow, by 1.4 eV in CuCl and 0.5 in ZnO, probably partly because our basis is incomplete. The DFT code calculates the quasiparticle levels. Our own scripts extrapolate them in plane waves and k-points, interpolate the corrections onto the crystal's denser bands, and for heavy atoms may estimate spin–orbit coupling from its effect in r²SCAN.", "caveats": ["One step of GW depends on its start. From PBE it usually leaves gaps too narrow, most with shallow filled d levels, or where it more than doubles PBE's gap."]}, "notes": ["G₀W₀ from PBE, by the DFT code, on the structure that r²SCAN+rVV10 relaxed in the DFT code, with the screening's full dependence on frequency and without spin–orbit coupling or phonons."], "caution": "Some of these results are doubtful; see the notes after them.", "structure": {"cell": {"a": 4.223, "c": 6.895}, "sites": [["Ge", "1a", 0, 0, 0], ["I", "2d", "1/3", "2/3", 0.2534]], "relaxed_in": "r²SCAN+rVV10", "starting_structure": "a calculated one from the Materials Cloud three-dimensional crystals database, as copied in the data set Massive Atomic Diversity"}, "values": {"band_gap_by_G₀W₀_from_PBE_in_eV": 2.7, "least_direct_gap_by_G₀W₀_from_PBE_in_eV": 2.74, "excess_of_the_least_direct_gap_over_the_band_gap_by_G₀W₀_from_PBE_in_eV": 0.04}, "notes_on_the_results": {"notes": ["Band gap by G₀W₀: 2.70 eV, indirect, from a point near k = (0.1, 0, 0.42) to A. At their nearest, the two edges' k-points lie 0.19 Å⁻¹ apart. The least direct gap is 2.74 eV, at A. Other k-points, in another valley or along a flat band, lie so near an edge in energy that whether the gap is direct is too close to tell. Taken at face value, the valence band is 0.03 eV lower at a point near k = (0.19, 0, 0.19) than at a point near k = (0.1, 0, 0.42). Here k is in the reciprocal axes of the conventional cell.", "In PBE, G₀W₀'s two edge states lie 1.93 eV apart. With bare exact exchange in place of PBE's exchange and correlation they would lie 7.4 eV apart, so screening takes back 4.7 eV. The quasiparticles' weights Z are 0.76 at the top and 0.78 at the bottom.", "Convergence: 72 k-points, with the screening and the empty bands cut off at 100 eV, give an unconverged 2.64 eV. Extrapolating the mesh, from 24 and 72 points, changes that by 0.00 eV. Extrapolating the basis, by runs with harder PAW files and cutoffs of up to 260 eV on a coarser mesh, and by a remainder that is fitted to higher cutoffs in small cells, changes it by +0.05 eV. An edge lies between the mesh's points, where the correction is interpolated. The numerical error is about ±0.06 eV, mostly from the basis.", "Spin–orbit coupling narrows r²SCAN's gap by 0.14 eV."], "on_the_method": {"caveats": ["An edge lies between the mesh's points, where the correction is interpolated. The numerical error is about ±0.06 eV, mostly from the basis."], "uncertainty_of_the_calculation": {"band gap": "0.06 eV"}}}, "run_times": {"this_calculation": ["G₀W₀@PBE quasiparticle energies with their ground state, 6 runs (3 atoms): from 6 s (2×2×2 k-mesh, 266 bands, 100 eV screening cutoff) to 1.7 min (2×2×2 k-mesh, 1,038 bands, 260 eV screening cutoff) on 4 vCPUs (AMD EPYC), summing to 4.5 min.", "r²SCAN+rVV10 single point with band energies (3 atoms, 144 k-points, bands at 10 k-points): 4 s on 4 vCPUs (AMD EPYC).", "r²SCAN single point, 2 runs (3 atoms): 5 s (144 k-points) and 5 s (450 k-points) on 4 vCPUs (AMD EPYC).", "r²SCAN single point with band energies, 5 runs (3 atoms, 144 k-points): from 4 s (bands at 70 k-points) to 5 s (bands at 15 k-points) on 4 vCPUs (AMD EPYC), summing to 21 s.", "r²SCAN+SOC single point with band energies (3 atoms, 144 k-points, with a search for the band edges over many further k-points): 23 s on 4 vCPUs (Intel Xeon).", "Together these used 22 vCPU-minutes."]}}